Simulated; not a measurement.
{"series": "Ions by the loss of Cl from InClₙ(AsH3), in the gas", "what_changes": "the number of Cl ligands, n", "about": "These values are gathered from the members' own records, and the series may have further members that aren't given here. A pair of members is compared in the methods that have both. The methods disagree on it if two put it in opposite orders, each by more than any stated margin, and it's otherwise too close to tell if one is within that margin. Signs are counted likewise. A percentage is null where the mean size is within the margin. Agreement between methods doesn't show that they're right.", "quantities": [{"quantity": "the threshold at 0 K of dissociative attachment, with the electron on what is lost, in eV"}, {"quantity": "the threshold at 0 K of dissociative ionisation, in eV", "methods_and_checks": ["A threshold is the least energy that an electron has to bring for the parts at rest, with no barrier or resonance calculated, and a negative one means that the step gives out energy. Single points in PySCF, in a triple-zeta basis with diffuse functions (quadruple zeta for CCSD(T)), on ωB97X-D3(BJ) structures, with a shared spin–orbit shift and, unless the value is vertical, zero-point energy. A member may never have been made. Each ion has the lowest form that any start reached. Other isomers weren't searched for, and may lie lower. The check that follows covers only the members that are marked as within it. On 16 measured thresholds of dissociative ionisation (of halomethanes, three hydrides and three carbonyls), ωB97M-V is off by a mean of 0.25 eV (2.1%), which passes the limit of 3% that was set beforehand, as do its trends."], "members": [{"member": "e⁻ + InCl(AsH3) → In(AsH3)⁺ + Cl + 2 e⁻", "ωB97M-V": 9.76, "PBE0-D3(BJ)": 9.7, "r²SCAN-D4": 9.85, "B2GP-PLYP-D3(BJ)": 9.66, "CCSD(T)": 9.7}, {"member": "e⁻ + InCl2(AsH3) → InCl(AsH3)⁺ + Cl + 2 e⁻", "ωB97M-V": 10.44, "PBE0-D3(BJ)": 10.36, "r²SCAN-D4": 10.47, "B2GP-PLYP-D3(BJ)": 10.32, "CCSD(T)": 10.4}, {"member": "e⁻ + InCl3(AsH3) → InCl2(AsH3)⁺ + Cl + 2 e⁻", "ωB97M-V": 10.93, "PBE0-D3(BJ)": 10.85, "r²SCAN-D4": 10.94, "B2GP-PLYP-D3(BJ)": 10.87, "CCSD(T)": 10.92}], "agreement": {"margin": 0.05, "all methods": {"on_each_member's_sign": {"agree": 3, "disagree": 0}, "on_each_pair's_order": {"agree": 3, "disagree": 0}}, "PBE0-D3(BJ) against ωB97M-V": {"on_each_member's_sign": {"agree": 3, "disagree": 0}, "on_each_pair's_order": {"agree": 3, "disagree": 0}, "mean_difference": -0.0733, "mean_absolute_difference_as_percent_of_the_mean_size": 0.7}, "r²SCAN-D4 against ωB97M-V": {"on_each_member's_sign": {"agree": 3, "disagree": 0}, "on_each_pair's_order": {"agree": 3, "disagree": 0}, "mean_difference": 0.0433, "mean_absolute_difference_as_percent_of_the_mean_size": 0.4, "mean_absolute_difference_in_changes_between_members_as_percent_of_their_mean_size": 6.8}, "B2GP-PLYP-D3(BJ) against ωB97M-V": {"on_each_member's_sign": {"agree": 3, "disagree": 0}, "on_each_pair's_order": {"agree": 3, "disagree": 0}, "mean_difference": -0.0933, "mean_absolute_difference_as_percent_of_the_mean_size": 0.9, "mean_absolute_difference_in_changes_between_members_as_percent_of_their_mean_size": 5.1}, "CCSD(T) against ωB97M-V": {"on_each_member's_sign": {"agree": 3, "disagree": 0}, "on_each_pair's_order": {"agree": 3, "disagree": 0}, "mean_difference": -0.0367, "mean_absolute_difference_as_percent_of_the_mean_size": 0.4, "mean_absolute_difference_in_changes_between_members_as_percent_of_their_mean_size": 4.3}}}, {"quantity": "the threshold at 0 K of dissociative attachment, with the electron on what remains, in eV"}]}